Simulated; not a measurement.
{"formula": "Na3LiTi2Se6", "space_group": "C2/m", "property": "band gap", "method": {"name": "HSE06, without phonons or spin–orbit coupling, but for the values that name the coupling", "program": "dft", "known_error": "In our tests on 150 semiconductors to which it gave 1 to 4 eV, HSE06 missed the measured gap by 0.3 eV on average, and was up to about 1 eV too narrow in ionic ones."}, "notes": ["The change that spin–orbit coupling makes to the gap is from HSE06 made self-consistent with it.", "In our tests on 16 gaps under 4 eV, HSE06 with the coupling was 0.2 eV narrower than measured on average, and it can be 1 eV narrower in an ionic crystal.", "Coordinates of k are in the reciprocal axes of the conventional cell."], "structure": {"cell": {"a": 6.621, "b": 11.491, "c": 7.153, "beta": 108.08}, "sites": [["Na", "2a", 0, 0, 0], ["Na", "4g", 0, 0.341, 0], ["Li", "2d", 0, 0.5, 0.5], ["Ti", "4h", 0, 0.1688, 0.5], ["Se", "4i", 0.2165, 0, 0.71], ["Se", "8j", 0.2486, 0.3226, 0.7127]], "relaxed_in": "r²SCAN", "starting_structure": "a calculated one from the Alexandria database"}, "values": {"band_gap_eV": 1.36, "gap_type": "indirect", "valence_top_at": "Γ", "conduction_bottom_at": "zone-boundary point k = (0, 1, 0)", "least_direct_gap_eV": 1.64, "least_direct_gap_at": "zone-boundary point k = (0, 1, 0)", "band_gap_with_spin_orbit_eV": 1.23, "least_direct_gap_with_spin_orbit_eV": 1.51}, "ground_state": {"method": "r²SCAN", "program": "dft", "energy_above_hull_meV_per_atom": 0, "band_gap_eV": 0.83, "magnetic_order": "none"}, "run_times": {"this_property": ["HSE06 single point with band energies, 2 runs (12 atoms): 15 s (4×4×4 k-mesh, bands at 3 k-points) and 28 s (3×3×3 k-mesh, bands at 8 k-points) on 16 vCPUs.", "r²SCAN+SOC single point with band energies (12 atoms, 48 k-points, with a search for the band edges over many further k-points): 23 s on 16 vCPUs (Intel Xeon).", "HSE06+SOC single point with band energies (12 atoms, 3×3×3 k-mesh, bands at 1 k-point): 85 s on 32 vCPUs (Intel Xeon).", "Together these used 63 vCPU-minutes."]}}